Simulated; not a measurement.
{"formula": "Ba2InTiS5", "space_group": "Cmc2_1", "property": "Bader charges", "method": {"name": "r²SCAN+rVV10, with Bader's analysis of the density", "program": "our DFT code", "known_error": "In our tests on over 100 crystals, our DFT code's and VASP's mean charges of an element differed by 0.01 e in the median, and by about 0.3 e at most, in perchlorates, where our DFT code's match a calculation with all the electrons."}, "notes": ["Sites are numbered by element in the order of the structure's list, and are given only where an element's atoms differ by 0.05 e or more.", "A Bader charge is not an oxidation state: in a salt it's usually smaller, and in an alloy it also counts how the atoms share the space.", "Our own script averages the atoms' charges, and gives any maximum of the density on a bond between two like atoms of a non-metal or metalloid to those atoms.", "The remaining notes are on the crystal's structure and ground state.", "Without a U, the gap in r²SCAN+rVV10 of a compound with moments on an open d shell can be several times too narrow.", "r²SCAN+rVV10 can choose the wrong magnetic order, or give one to a crystal that really has none."], "structure": {"cell": {"a": 4.032, "b": 17.67, "c": 12.64}, "sites": [["Ba", "4a", 0, 0.1189, 0], ["Ba", "4a", 0, 0.1391, 0.3855], ["In", "4a", 0, 0.4459, 0.2423], ["Ti", "4a", 0, 0.2164, 0.6698], ["S", "4a", 0, 0.0561, 0.631], ["S", "4a", 0, 0.2901, 0.0493], ["S", "4a", 0, 0.31, 0.3066], ["S", "4a", 0, 0.3477, 0.6873], ["S", "4a", 0, 0.4948, 0.9129]], "relaxed_in": "r²SCAN+rVV10", "starting_structure": "a calculated one from the Alexandria database"}, "values": {"mean_charges_e": {"Ba": 1.48, "In": 1.31, "Ti": 1.69, "S": -1.19}, "charges_of_unlike_sites_e": {"S1": -1.03, "S2": -1.27, "S3": -1.25, "S4": -1.25, "S5": -1.16}, "mean_basin_volumes_Å3": {"Ba": 25.5, "In": 17.7, "Ti": 11.1, "S": 29.1}}, "ground_state": {"method": "r²SCAN+rVV10", "program": "our DFT code", "energy_above_hull_meV_per_atom": 50, "magnetic_order": "antiferromagnetic"}, "run_times": {"this_property": ["Our DFT code, r²SCAN+rVV10 single point with Bader charges (18 atoms, 120 k-points, spin-polarised): 94 s on 16 vCPUs (AMD EPYC)."]}}